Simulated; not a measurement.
{"formula": "DyZn3P3", "space_group": "P6_3/mmc", "property": "relaxed structure and formation energy", "method": {"name": "r²SCAN", "program": "our DFT code", "known_error": "On compounds of trivalent lanthanides with 4f in the core in our tests, it missed measured volumes by 1.5% and five formation enthalpies by 0.1 eV per atom on average. Its competing phases and elements may have used any of our builds. Put on one zero, their energies agreed within 0.13 meV per atom in nine of ten, but about one magnetic run in fifty ended in another state."}, "notes": ["A learned potential took the relaxation's first steps, and DFT finished it. No distortion of lower symmetry was looked for, except any that an order of spins or orbitals brings, so the crystal may be unstable against one.", "The hull is built from a list of measured and predicted phases of these elements, in the same method. Most of those were relaxed by a learned potential and then loosely by DFT, which in a few left the potential's cell as it was.", "A label such as Zn1 counts that element's sites, in the structure's order.", "Our list of phases has no other structure of this formula, so none was compared.", "The relaxed crystal is itself among the listed phases, one from the Materials Project.", "Dy is calculated as trivalent, with its 4f electrons held in the core, so their moment and levels are left out. Its PAW file is pslibrary's, regenerated with an added f projector that was set by agreement with VASP.", "Holding 4f in the core leaves false steps in formation energy from one lanthanide to the next. The energy above the hull mostly cancels these steps. A frozen 4f shell overstates the lanthanides' contraction. In our r²SCAN tests against measured cells, insulators' volumes were typically 2% too large with Pr or Nd and 1 to 2% too small with Dy to Tm, against 0.5% too large with Y, La or Lu."], "caution": "Some of these results are doubtful; see the notes after them.", "structure": {"cell": {"a": 3.97, "c": 19.762}, "sites": [["Dy", "2a", 0, 0, 0], ["Zn", "2c", "1/3", "2/3", 0.25], ["Zn", "4f", "1/3", "2/3", 0.6288], ["P", "2d", "1/3", "2/3", 0.75], ["P", "4f", "1/3", "2/3", 0.0845]], "relaxed_in": "r²SCAN", "before_relaxation": {"source": "a calculated one from the Materials Project", "space_group": "P6_3/mmc", "cell": {"a": 3.968, "c": 19.774}, "sites": [["Dy", "2a", 0, 0, 0], ["Zn", "2c", "1/3", "2/3", 0.25], ["Zn", "4f", "1/3", "2/3", 0.6288], ["P", "2d", "1/3", "2/3", 0.75], ["P", "4f", "1/3", "2/3", 0.0843]]}}, "values": {"formation_energy_eV_per_atom": -0.752, "energy_above_hull_meV_per_atom": 0, "band_gap_eV": 0.41, "gap_is_direct": false, "least_direct_gap_eV": 1.49, "density_g_per_cm3": 5.56, "volume_Å3_per_atom": 19.26, "magnetic_order_without_4f_moments": "none", "dimensions_of_bonding": 3, "is_polar": false, "nearest_neighbours_Å": {"Zn–P": 2.29, "Dy–P": 2.84}, "neighbours": {"Dy": "6 P at 2.84 Å [DyP₆ octahedron]", "Zn1": "3 P at 2.29 Å [ZnP₃ trigonal plane]", "Zn2": "4 P (1 at 2.40 and 3 at 2.45 Å) [ZnP₄ tetrahedron]", "P1": "5 Zn (3 at 2.29 and 2 at 2.40 Å)", "P2": "3 Zn at 2.45 Å and 3 Dy at 2.84 Å"}, "shortest_distances_of_other_pairs_Å": {"Zn–Zn": 3.32, "Dy–Zn": 3.42, "Dy–Dy": 3.97}, "lowest_mixture_of_other_formulas": [{"formula": "Zn3P2", "space_group": "P4_2/nmc", "share_of_atoms": 0.714, "formation_energy_eV_per_atom": -0.277, "structure_is_from": "the Materials Project"}, {"formula": "DyP", "space_group": "Fm-3m", "share_of_atoms": 0.286, "formation_energy_eV_per_atom": -1.877, "structure_is_from": "the Materials Project"}], "energy_above_that_mixture_meV_per_atom": -19}, "notes_on_the_results": {"notes": ["With a gap as narrow as this crystal's, r²SCAN can put the wrong valley lowest, as it does in Ge.", "Through its 6 P, Dy shares edges with 6 Dy and 6 Zn, and corners with 6 Zn. Through its 3 P, Zn1 shares corners with 12 Zn (Zn–P–Zn 90 to 120°). Through its 4 P, Zn2 shares edges with 3 Dy, and corners with 3 Dy and 10 Zn (Zn–P–Zn 90 to 180°).", "The formation energy is relative to hcp Dy (taken without spin, though weak 5d moments would lower that metal by about 20 meV per atom in r²SCAN with 4f frozen), hcp Zn and black P (measured enthalpies usually start from red P or else from white P, which lies higher).", "No moments survive from a start with parallel spins.", "The band gap is indirect, from Γ to M. The least direct gap lies at Γ.", "In r²SCAN, a gap as narrow as this crystal's is often half the real one, or less."]}, "run_times": {"relaxation_and_ground_state": ["The learned potential PET-OMat, first guess at the structure, which DFT may not use (14 atoms): 10 s on 4 vCPUs (AMD EPYC).", "Our DFT code, r²SCAN single point, 2 runs (14 atoms): 18 s (200 k-points) and 23 s (72 k-points, spin-polarised) on 4 vCPUs (Intel Xeon).", "Our DFT code, r²SCAN relaxation (14 atoms, 128 k-points, 5 steps): 12 s on 16 vCPUs (Intel Xeon).", "Our DFT code, r²SCAN single point with band energies (14 atoms, 128 k-points, bands at 66 k-points): 8 s on 16 vCPUs (Intel Xeon).", "Our DFT code, r²SCAN single point with band energies (14 atoms, 128 k-points, bands at 8 k-points): 14 s on 4 vCPUs (Intel Xeon).", "Together these used 9.7 vCPU-minutes."]}}